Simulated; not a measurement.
{"formula": "Cr2SnGeO8", "space_group": "C2/m", "property": "magnetic ordering temperature, exchange couplings and magnons", "method": {"name": "r²SCAN+U (U = 1 eV on Cr) fit to collinear orders' energies, with a classical Monte Carlo", "program": "The DFT code and UppASD 6.0.2", "known_error": "On oxides and fluorides with a U it was mostly too low, and came within a quarter of the measured ordering temperature for 7 of 9 in our first test but only 1 of 11 in a second, where it gave 0.1 to 2 times the measured one, and it was far too high for a ferromagnetic iodide."}, "notes": ["The couplings are from the energies of collinear orders, with the relaxed crystal held. 19 runs were made, in cells of up to 24 atoms. The k-meshes have 75 to 150 points.", "The Curie–Weiss temperature is much rougher than an ordering temperature, and can have the wrong sign where couplings compete.", "A coupling's neighbours are the number of such pairs that an atom of its first site has, on average.", "With the same couplings, quantum spins S would have mean-field and Curie–Weiss temperatures (S + 1)/S times as large as these classical ones.", "With a U the couplings and magnons may still be too strong. Classical spins order too low, which can hide that in the temperature.", "The values leave out spin–orbit coupling.", "The remaining notes are on the crystal's structure and ground state.", "r²SCAN+U can choose the wrong magnetic order, or give one to a crystal that really has none.", "With a U, an order of the d orbitals can distort a crystal far more than it really does."], "values": {"curie_temperature_K": 109, "mean_field_temperature_K": 225, "curie_weiss_temperature_K": 225, "model_keeps_the_order": true, "magnon_bandwidth_meV": 111, "spin_wave_stiffness_meV_Å2": 79, "exchange_stiffness_pJ_per_m": 1.0, "mean_spins_with_what_they_induce_μB": {"Cr": 2.0}, "chief_couplings": [{"pair": "Cr–Cr", "distance_Å": 2.9, "neighbours": 1, "J_meV": 19.7}, {"pair": "Cr–Cr", "distance_Å": 3.06, "neighbours": 1, "J_meV": 28.5}, {"pair": "Cr–Cr", "distance_Å": 4.52, "neighbours": 4, "J_meV": 1.4}, {"pair": "Cr–Cr", "distance_Å": 5.31, "neighbours": 2, "J_meV": 0.8}, {"pair": "Cr–Cr", "distance_Å": 5.43, "neighbours": 2, "J_meV": 0.7}, {"pair": "Cr–Cr", "distance_Å": 5.96, "neighbours": 2, "J_meV": 0.19}, {"pair": "Cr–Cr", "distance_Å": 6.37, "neighbours": 2, "J_meV": -0.43}, {"pair": "Cr–Cr", "distance_Å": 6.96, "neighbours": 1, "J_meV": 0.34}, {"pair": "Cr–Cr", "distance_Å": 7.06, "neighbours": 2, "J_meV": 0.07}, {"pair": "Cr–Cr", "distance_Å": 7.42, "neighbours": 4, "J_meV": 0.3}]}, "structure": {"cell": {"a": 6.426, "b": 6.365, "c": 5.957, "beta": 91.42}, "sites": [["Cr", "4i", 0.4983, 0, 0.7432], ["Sn", "2a", 0, 0, 0], ["Ge", "2c", 0, 0, 0.5], ["O", "4i", 0.3057, 0, 0.5053], ["O", "4i", 0.3175, 0, 0.0054], ["O", "8j", 0.0008, 0.1981, 0.7323]], "relaxed_in": "r²SCAN+U (U = 1 eV on Cr)", "starting_structure": "a calculated one from the Alexandria database"}, "ground_state": {"method": "r²SCAN+U", "program": "dft", "energy_above_hull_meV_per_atom": 65, "magnetic_order": "ferromagnetic"}, "notes_on_the_results": {"notes": ["They are fitted to E = −Σ J e·e over pairs of unit vectors, so a positive J favours parallel spins. There are 10 couplings, out to 7.4 Å, which take in those of longer bonds. The fit has no separate term for 7 bonds within that reach, the shortest at 5.43 Å, so their couplings are either missing or taken in by others. The fit misses the energies by 0.10 meV per spin, where those energies span 56 meV per spin.", "All of one atom's couplings add up to: Cr +58.1 meV.", "In the model this order is stable against every small turn, so no spiral, canting or other order lies lower.", "The magnons are from linear spin-wave theory without anisotropy. Their stiffness is the geometric mean of three principal values that run from 36 to 250 meV Å².", "The remaining notes are on the crystal's structure and ground state.", "The crystal's relaxation began in space group Cmmm with 12 atoms in the primitive cell, and didn't keep that symmetry.", "The gap depends on the magnetic order: on the k-points of the final runs in r²SCAN+U, an order with opposed spins at +4.6 meV per Cr has a gap about 0.3 eV wider than the given order's.", "In our tests on oxides of tetravalent or pentavalent Cr, so narrow a gap in r²SCAN with a U was typically a quarter of HSE06's. So it may be several times too narrow, though the only one that we could set against measurement was too wide."]}, "run_times": {"this_property": ["r²SCAN+U single point, 2 runs (12 atoms, 150 k-points, spin-polarised): 16 to 28 s each on 4 vCPUs (AMD EPYC).", "r²SCAN+U single point, 17 runs (24 atoms, spin-polarised): from 11 s to 25 s (both of those: 96 k-points) on 16 vCPUs (AMD EPYC), summing to 4.5 min.", "UppASD, classical Heisenberg Monte Carlo temperature scan with the model's ground state and spin waves (2 spins and 21 couplings per cell, supercells of some thousands of spins): 26 s on 16 vCPUs (Intel Xeon).", "Together these used 82 vCPU-minutes."]}}